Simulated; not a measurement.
{"material": "amorphous Al₄₁B₃₇Mg₂₂ oxide", "nominal_atomic_percent": {"Al": 17.15, "B": 15.48, "Mg": 9.21, "O": 58.16}, "how_its_cells_were_made": "The learned potential PET-MAD-S 1.6 cooled 6 melts of about 98 atoms (starting temperature 3300 to 3700 K) at 90 to 100 K/ps, with its pressure corrected to DFT's, to 45% of their starting temperature, and then to 300 K in a few ps. VASP, in r²SCAN+rVV10 without spin, then relaxed each glass's atoms and volume at 0 K. Springs kept the hot anions from pairing. So fast a quench leaves more disorder than a real glass has, and the composition may really crystallise or unmix.", "cells": 6, "density": {"method": "The volume that VASP's r²SCAN+rVV10 gave after the learned potential's quench.", "known_error": "It was 4% from the measured density (root mean square) in 45 oxide glasses and dense films.", "g_per_cm3": 2.71}, "thermal_conductivity": {"method": "Calculated by the harmonic theory of Allen and Feldman, in r²SCAN+rVV10 without spin, by our plane-wave PAW DFT code. That relaxed each cell's atoms again at its volume, to 0.003 eV/Å, and found its force constants by perturbation theory, at 500 eV and Γ. They were interpolated to 4×4×4 wavevectors, with the long-ranged forces of the Born charges. A mode's diffusivity sums its couplings to the others by the heat flux, and we gave that sum's delta function a Gaussian's standard deviation of 1.6 to 1.7 meV, which is four spacings of the lower half of the modes. The modes have Bose–Einstein statistics, and the structure is frozen at every temperature. Anharmonicity, the long free paths of sound waves, any electrons' heat and a film's interfaces are left out.", "known_error": "It usually reads low, and it failed its check on films. For about 55 bulk oxide glasses at room temperature, it gave a median 0.8 of the measured value, and 0.65 to 1.1 for eight in ten. About a quarter of those were measured as diffusivities, which we multiplied by our own heat capacities. For 19 oxide and nitride films the median was 0.8 too, but that range was 0.5 to 1.6, and it predicted the changes between one laboratory's films no better than assuming none. In–Zn and In–Ga–Zn oxides read 0.45 to 0.75, and no oxide of Hf or Zr could be checked. Other temperatures are nearly unchecked, and the cold values can be much lower still, as Si₃N₄'s was at 100 K.", "numerical_tests": "In tests on three to fourteen oxide cells each, other k-points, a higher cutoff or HSE06 moved the value at 300 K by under 2%. Twice the atoms moved Al₂O₃'s by 2%, and SiO₂'s by −1 ± 8%. VASP's force constants, with our own sum, agreed within 3% in two cells.", "cautions": ["Some of these results are doubtful; see the notes after them."], "at_300_k_w_per_m_k": 1.05, "its_standard_error_over_the_cells": 0.01, "by_cell_at_300_k_w_per_m_k": {"1": 1.01, "2": 1.06, "3": 1.07, "4": 1.09, "5": 1.06, "6": 1.02}, "thermal_diffusivity_at_300_k_mm2_per_s": 0.462, "by_temperature_w_per_m_k": {"100 K": 0.476, "150 K": 0.699, "200 K": 0.859, "250 K": 0.972, "300 K": 1.05, "400 K": 1.16, "500 K": 1.22, "600 K": 1.26}, "notes_on_the_results": {"cautions": ["In cell 4, some interpolated modes away from Γ are imaginary, and are left out.", "In cell 4, halving or doubling the Gaussian changes the value at 100 K by 14%."]}}, "minimum_thermal_conductivity": {"method": "Cahill and Pohl's formula, for comparison, with the speeds of sound from Voigt's averages of VASP's r²SCAN+rVV10 elastic constants. For those a learned potential proposed how the ions follow a strain.", "known_error": "For about 75 oxides and nitrides, the value at 300 K was a median 1.0 times the measured one, and 0.7 to 1.6 for eight in ten. Such cells' Young's moduli average about a fifth under the measured ones, so the speeds are probably a tenth low.", "longitudinal_and_transverse_speeds_km_per_s": [7.21, 3.97], "at_300_k_w_per_m_k": 1.3, "at_high_temperature_w_per_m_k": 1.7}, "thermodynamics": {"method": "Our harmonic sums over the same r²SCAN+rVV10 modes of our DFT code, at constant volume.", "known_error": "They weren't checked against measurements. They leave out anharmonicity, expansion, the glass transition and the configurational entropy.", "heat_capacity_j_per_g_k": {"100 K": 0.274, "150 K": 0.453, "200 K": 0.608, "250 K": 0.737, "300 K": 0.843, "400 K": 0.998, "500 K": 1.1, "600 K": 1.17}, "vibrational_entropy_at_300_k_j_per_k_and_mole_of_atoms": 13.3, "zero_point_energy_mev_per_atom": 103.0}, "vibrations": {"method": "Our sums over the same harmonic r²SCAN+rVV10 modes and Allen–Feldman diffusivities of our DFT code, with the cells pooled. A participation ratio is 1 where all atoms share a mode's energy equally.", "known_error": "They weren't checked against measurements. In four cells of various glasses, VASP's wavenumbers agreed within about 5 cm⁻¹ (root mean square). So small a cell describes the lowest band poorly, and overstates a localised mode's participation ratio.", "columns": ["per cent of the modes", "their mean diffusivity in mm²/s", "per cent of the conductivity at 300 K", "their mean participation ratio at Γ", "per cent of the infrared intensity at Γ, by the Born charges of every cell"], "by_wavenumber_per_cm": {"0 to 100": [3.5, 1.007, 12.4, 0.32, 0.3], "100 to 200": [12.0, 0.635, 26.1, 0.43, 1.6], "200 to 300": [13.8, 0.534, 23.5, 0.43, 3.5], "300 to 400": [12.1, 0.474, 16.4, 0.43, 5.7], "400 to 500": [10.0, 0.387, 9.7, 0.4, 6.8], "500 to 600": [9.3, 0.272, 5.3, 0.36, 8.0], "600 to 700": [9.3, 0.194, 3.1, 0.3, 11.3], "700 to 800": [8.8, 0.178, 2.2, 0.24, 9.3], "800 to 900": [5.2, 0.143, 0.8, 0.14, 8.2], "900 to 1000": [3.6, 0.066, 0.2, 0.08, 3.8], "1000 to 1100": [2.6, 0.043, 0.1, 0.07, 3.6], "1100 to 1200": [1.7, 0.105, 0.1, 0.06, 6.7], "1200 to 1300": [2.5, 0.13, 0.1, 0.07, 9.2], "1300 to 1400": [2.3, 0.126, 0.1, 0.06, 10.2], "1400 to 1500": [2.6, 0.211, 0.1, 0.07, 9.7], "1500 to 1600": [0.6, 0.164, 0.0, 0.04, 2.2]}}, "dielectric_response": {"method": "Perturbation theory in r²SCAN+rVV10 by our DFT code, on a shifted 2×2×2 mesh, with the ions' part from the harmonic modes at Γ. One soft mode can dominate that part in a cell, so these are medians over every cell.", "known_error": "These weren't themselves checked against measurements. In 356 oxide cells both constants were a median 2% above those of a method in VASP, whose static constant erred by about 25% against measured oxides. That one was 1.6 to 1.8 times too high for five of nine films with much La or Zr, and only 0.4 to 0.6 of the four highest measured constants, those of Nb₂O₅, SrTa₂O₆, LaLuO₃ and a bismuth borate.", "electronic_dielectric_constant": 2.56, "static_dielectric_constant": 7.18, "mean_born_charges_e": {"Al": 2.73, "B": 2.13, "Mg": 2.04, "O": -1.7}}, "run_times": ["r²SCAN+rVV10 relaxation, perturbation theory with a field and Allen–Feldman sums in our DFT code, 6 runs (98 atoms): 288 to 383 s each on 16 vCPUs (AMD EPYC, Intel Xeon)."]}